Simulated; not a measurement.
{"formula": "Ba3LaInS6", "space_group": "R-3c", "property": "spin–orbit splittings at the band edges", "method": {"name": "r²SCAN with spin–orbit coupling", "program": "dft", "known_error": "In our tests on 11 semiconductors with no atom heavier than tellurium, r²SCAN's split-off energies were typically 5% under the measured ones (in Carrier and Wei, arXiv:cond-mat/0403409), while its gaps are usually too narrow, and its spin splittings have had only one test against measurement (Sakano et al., arXiv:1205.3005)."}, "notes": ["The bands, and so the gap, were made self-consistent with spin–orbit coupling, with no atom moved.", "The crystal has an inversion, which with time reversal keeps every level twofold, so no band's spins are split.", "Coordinates of k are in the reciprocal axes of the conventional cell.", "The remaining notes are on the crystal's structure and ground state.", "The gap in r²SCAN+rVV10 is typically 20 to 30% too narrow, by our tests."], "structure": {"cell": {"a": 12.141, "c": 14.146}, "sites": [["Ba", "18e", 0.3788, 0, 0.25], ["La", "6a", 0, 0, 0.25], ["In", "6b", 0, 0, 0], ["S", "36f", 0.0274, 0.1869, 0.388]], "relaxed_in": "r²SCAN+rVV10", "starting_structure": "a guess, made by putting other elements into another crystal's structure, and relaxing or resizing it with learned potentials"}, "values": {"r²SCAN_gap_without_the_coupling_eV": 2.82, "r²SCAN_gap_with_the_coupling_eV": 2.82, "valence_top_at": "zone-boundary point k = (0.5, 0.5, 0)", "conduction_bottom_at": "Γ", "valence_spin_splitting_meV": 0, "valence_spin_splitting_coefficient_α_eV_Å": 0, "conduction_spin_splitting_meV": 0, "conduction_spin_splitting_coefficient_α_eV_Å": 0}, "ground_state": {"method": "r²SCAN+rVV10", "program": "dft", "energy_above_hull_meV_per_atom": 0, "magnetic_order": "none"}, "notes_on_the_results": {"notes": ["Without the coupling, neither edge is a threefold level that lies clear of the other bands, so no split-off energy is given."]}, "run_times": {"this_property": ["r²SCAN single point, 2 runs (22 atoms): 12 s (3×3×3 k-mesh) and 20 s (80 k-points) on 4 vCPUs (AMD EPYC).", "r²SCAN single point with band energies (22 atoms, 3×3×3 k-mesh, bands at 27 k-points): 16 s on 16 vCPUs (AMD EPYC).", "r²SCAN single point with band energies (22 atoms, 3×3×3 k-mesh, bands at 9 k-points): 19 s on 4 vCPUs (AMD EPYC).", "r²SCAN+SOC single point with band energies (22 atoms, 3×3×3 k-mesh, with a search for the band edges over many further k-points): 26 s on 16 vCPUs (AMD EPYC).", "Together these used 15 vCPU-minutes."]}}